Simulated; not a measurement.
{"formula": "Sr2HfVO6", "space_group": "C2/m", "property": "effective masses", "method": {"name": "r²SCAN+U without spin–orbit coupling or phonons, as the bare bands' conductivity masses, averaged over each edge's carriers at 300 K", "program": "The DFT code and BoltzTraP2 26.3.1"}, "notes": ["A carrier's mass is the harmonic mean over directions.", "The distance to the next band is the least at one k-point, among the states within 0.1 eV of the edge.", "The moments are held in their order, which a real crystal may have lost at 300 K. Another order, even of nearly the same energy, can halve or double a heavy mass.", "Values are capped at 50 mₑ. A heavier mass is only rough, and the interpolation's noise can make it far too light.", "These masses can depend strongly on the U, and with the same U two codes differed by a quarter in one of our tests. Real carriers in such a crystal may hop as small polarons, which are left out.", "The remaining notes are on the crystal's structure and ground state.", "r²SCAN+U can choose the wrong magnetic order, or give one to a crystal that really has none.", "A U can give moments to a compound with one d electron that really has none, as it does the metal SrVO₃, and VO₂, whose ions really pair.", "With a U, an order of the d orbitals can distort a crystal far more than it really does."], "caution": "Some of these results are doubtful; see the notes after them.", "structure": {"cell": {"a": 7.81, "b": 8.077, "c": 5.577, "beta": 134.39}, "sites": [["Sr", "4g", 0, 0.2492, 0], ["Hf", "2c", 0, 0, 0.5], ["V", "2d", 0, 0.5, 0.5], ["O", "4h", 0, 0.2549, 0.5], ["O", "4i", 0.2183, 0, 0.0108], ["O", "4i", 0.3004, 0, 0.5739]], "relaxed_in": "r²SCAN+U (U = 1 eV on V)", "starting_structure": "a calculated one from the Materials Project"}, "values": {"electron_mass_mₑ": 1.2, "electron_masses_by_direction_mₑ": {"along a": 0.78, "along b": 0.8, "normal to the ab plane": "over 50"}, "electron_density_of_states_mass_mₑ": 2.1, "effective_density_of_conduction_states_at_300_K_per_cm3": 7.9e+19, "distance_to_the_next_conduction_band_of_its_spin_eV": 0.11, "hole_mass_mₑ": 8.6, "hole_masses_by_direction_mₑ": {"along b": 4.9, "normal to the ab plane": 7.1, "along a": "over 50"}, "hole_density_of_states_mass_mₑ": 19, "effective_density_of_valence_states_at_300_K_per_cm3": 2e+21, "distance_to_the_next_valence_band_of_its_spin_eV": 1.2}, "ground_state": {"method": "r²SCAN+U", "program": "dft", "energy_above_hull_meV_per_atom": 22, "magnetic_order": "antiferromagnetic"}, "notes_on_the_results": {"notes": ["Electrons: 0.78 mₑ along a, 0.80 along b and 110 normal to the ab plane, with a harmonic mean of 1.18. Their density-of-states mass, with all bands and valleys, is 2.14 mₑ. At the edge's own wavevector, the next band of its spin lies 0.21 eV higher. Among the states within 0.1 eV of the edge, that vertical distance falls to about 0.11 eV.", "Holes: 4.91 mₑ along b, 7.08 normal to the ab plane and 230 along a, with a harmonic mean of 8.60. Their density-of-states mass, with all bands and valleys, is 18.5 mₑ. At the edge's own wavevector, the next band of its spin lies 1.54 eV lower. Among the states within 0.1 eV of the edge, that vertical distance falls to about 1.20 eV.", "HSE06 puts a band edge in another valley, so the masses may differ from these.", "The gap of these bands, 0.91 eV, is well under HSE06's, 2.41, but HSE06 can overstate the gaps of such compounds, so either may be the nearer.", "The magnetic cell is twice as large as the crystal's primitive cell. That folds the bands, so the next band can be the same one, brought from another wavevector.", "The remaining notes are on the crystal's structure and ground state.", "The crystal's relaxation began in space group Fm-3m with 10 atoms in the primitive cell, and didn't keep that symmetry."], "on_the_method": {"known_error": "We have no test on magnets or on bands as narrow as its holes', whose masses depend strongly on the functional and the U, and whose real carriers often hop as small polarons."}}, "run_times": {"this_property": ["r²SCAN+U single point with band energies, 6 runs (20 atoms, 192 k-points, spin-polarised): from 23 s (bands at 1 k-point) to 2.4 min (bands at 320 k-points) on 16 vCPUs, summing to 7.9 min.", "BoltzTraP2, band interpolation and Boltzmann transport (20 atoms, 6 bands, 642 irreducible k-points): 11 s on 4 vCPUs (AMD EPYC).", "Together these used 2.1 vCPU-hours."]}}